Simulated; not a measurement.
{"formula": "CaAgAuSn", "space_group": "F-43m", "property": "Bader charges", "method": {"name": "r²SCAN, with Bader's analysis of the density", "program": "our DFT code", "known_error": "In our tests on over 100 crystals, our DFT code's and VASP's mean charges of an element differed by 0.01 e in the median, and by about 0.3 e at most, in perchlorates, where our DFT code's match a calculation with all the electrons."}, "notes": ["A Bader charge is not an oxidation state: in a salt it's usually smaller, and in an alloy it also counts how the atoms share the space.", "Our own script averages the atoms' charges, and gives any maximum of the density on a bond between two like atoms of a non-metal or metalloid to those atoms.", "Electrons between the atoms, as in an electride, count as an atom's unless the density has a maximum there.", "The values leave out spin–orbit coupling."], "values": {"mean_charges_e": {"Ca": 1.38, "Ag": -0.39, "Au": -1.02, "Sn": 0.02}, "mean_basin_volumes_Å3": {"Ca": 12.8, "Ag": 22.1, "Au": 26.6, "Sn": 24.1}}, "structure": {"cell": {"a": 7.001}, "sites": [["Ca", "4a", 0, 0, 0], ["Ag", "4c", 0.25, 0.25, 0.25], ["Au", "4d", 0.75, 0.75, 0.75], ["Sn", "4b", 0.5, 0.5, 0.5]], "relaxed_in": "r²SCAN", "starting_structure": "a calculated one from the Open Quantum Materials Database"}, "ground_state": {"method": "r²SCAN", "program": "our DFT code", "energy_above_hull_meV_per_atom": 137, "magnetic_order": "none"}, "run_times": {"this_property": ["Our DFT code, r²SCAN single point with Bader charges (4 atoms, 14×14×14 k-mesh): 19 s on 4 vCPUs (Intel Xeon)."]}}